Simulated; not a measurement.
{"title": "GeH₃* → GeH* + H₂(g), at two bonded surface atoms (Ge–GeH₃ and Ge–H) on otherwise H-covered Ge(110)", "sort": "elimination from an adsorbed fragment", "process": "epitaxy on Ge from the vapour, or its doping, pretreatment or contamination", "equation": "GeH₃* → GeH* + H₂(g)", "surface": "H-covered Ge(110): unreconstructed. Each dangling bond bears H, except at the reacting site. The site is two bonded surface atoms (Ge and Ge), of which the first bears GeH₃ and the second H. In the equation, * marks a group on the surface.", "series": [{"series": "elimination from an adsorbed fragment, as the reaction changes (crystal: Ge; face: (110); cover of the other sites: H; site: two bonded surface atoms)", "what_changes": "the reaction", "here": "GeH₃* → GeH* + H₂(g), at two bonded surface atoms (Ge–GeH₃ and Ge–H)"}, {"series": "elimination from an adsorbed fragment, as the crystal changes (reaction: GeH₃* → GeH* + H₂(g); face: (110); cover of the other sites: H; site: two bonded surface atoms)", "what_changes": "the crystal", "here": "Ge, at two bonded surface atoms (Ge–GeH₃ and Ge–H)"}, {"series": "elimination from an adsorbed fragment, as the face changes (reaction: GeH₃* → GeH* + H₂(g); crystal: Ge; cover of the other sites: H)", "what_changes": "the face", "here": "(110), at two bonded surface atoms (Ge–GeH₃ and Ge–H)"}], "method": {"slab": "The slab has 5 atomic layers, and was built at the bulk's r²SCAN+rVV10 lattice constants. Its lowest layer is held, as is the underside's ending of H. The top's reconstruction and cover were chosen, and weren't tested against others. For this record DFT relaxed all but the 24 held atoms of the slab's 87 (Ge₆₁H₂₆), in a periodic cell of 12.00 by 11.31 Å at 90° (1.36 nm²) that is 25 Å high.", "dft": "Plane-wave PAW DFT in our DFT code, with a cutoff of 510 eV (around which the plane waves fade out), a 2×2 mesh of k-points shifted from Γ by 0.5 and 0.5 of a step, Gaussian smearing of 0.02 eV and a dipole correction. Each gas is one molecule in a box, at the same cutoff. Structures were converged on r²SCAN+rVV10's own forces, to 0.03 eV/Å unless a doubt says otherwise, by our optimiser, in which a learned potential only chooses the next point. Each energy is then a single point with a search for lower electronic states, magnetic ones included. The values in HSE06-D3(BJ), rev-vdW-DF2, RPBE and ωB97M-V are such single points on r²SCAN+rVV10's structures, and not those methods' own minima or saddles. RPBE has no dispersion term, so can put a state that dispersion binds, as it does a large adsorbed molecule, far too high.", "search": "Paths were searched with the potential PET-MAD (PET-MAD-S 1.6, learned from r²SCAN without spin), with D3(BJ) added. From 3 choices of reacting atoms it relaxed 112 poses with the bonds half made, tried to climb from 16 of them to saddles, and drove the bonds from 10 other starts, and found 20 paths, repeats included. 6 of the lowest paths were then tried in DFT. The record gives one that runs downhill from the gas if there is one, and otherwise the lowest, preferring those without side reactions. Each saddle has a negative curvature in DFT, and was followed down on both sides. A lower path, or another reaction altogether, may exist.", "clusters": "A value “on a cluster” is the slab's in ωB97M-V, plus the named method's less ωB97M-V's on H16Ge7, which is cut from each structure around the reacting atoms, with H on its 10 cut bonds. A gas is its own cluster. Those runs are our DFT code's, all-electron and scalar-relativistic, with the functionals in x2c-TZVPPall with added diffuse functions, and with no counterpoise correction. CCSD(T) is on restricted Hartree–Fock orbitals, with a frozen core and frozen natural orbitals, in x2c-TZVPPall, and MP2 adds the step to x2c-QZVPPall with diffuse functions, without extrapolating. Whatever the cluster leaves out, such as most of a molecule's binding by dispersion, stays the hybrid's. As a test of the cut, the change from r²SCAN+rVV10 to ωB97M-V in the barrier differs by 0.02 eV between cluster and slab, or 1% of that value.", "zero_point_terms": "They are harmonic, from the vibrations of 5 atoms at and around the reacting bonds, with all the others held. Each is for r²SCAN+rVV10's own states, and needn't suit a method whose value is between others.", "warnings": "The optimiser's points go through the program's interface for dynamics, which can warn of a trajectory's energy whenever the search jumps to an unrelated structure. A real change of electronic state at a given structure shows against its single point, and is then listed as a doubt."}, "known_errors": ["This sort of step hasn't been checked against measurements. Where 17 of our saddles' energies from the gas were set against experiments, mostly for small molecules on silicon and metals, r²SCAN+rVV10 was off by 0.38 eV on average (70% of their mean size), and too low in 16. On the same structures the error was 0.30 eV (55%) in rev-vdW-DF2, 0.28 eV (51%) in RPBE.", "In 94 random steps of this kind, a second search with two to four times the tries found a path more than 0.1 eV lower, or one with no barrier, in 6, where barriers averaged 1.0 eV. Six slower ones hadn't ended, and neither search can find a mechanism that wasn't among its routes.", "On our structures, mostly of non-metals, VASP's single points repeated 133 of r²SCAN+rVV10's barriers to 0.008 eV on average (1% of their mean size), and 159 reaction energies to 0.012 eV (1%). A finer k-mesh moved such values by under 0.01 eV on average (under 1%), and by 0.17 eV at most.", "Energies are electronic ones, extrapolated to no smearing, with no zero-point, thermal or entropy terms and no spin–orbit coupling. They hold for this slab and coverage, and the slab's size wasn't varied for this case."], "doubts": ["Some of these results are doubtful; see the notes after them."], "reacting_bonds": {"site_and_mechanism": "the group's H leaves with one of its own H atoms", "bonds_to_form": ["H87–H85"], "bonds_to_break": ["Ge84–H87", "Ge84–H85"]}, "outcome": "One saddle was found on the path.", "values": [{"quantity": "barrier", "definition": "The energy of the saddle less that of the surface before the step. The path itself starts 1.49 eV above the latter, and no barrier between those two was calculated.", "eV": {"r²SCAN+rVV10": 1.73, "CCSD(T) on a cluster": 1.92, "HSE06-D3(BJ)": 1.77, "rev-vdW-DF2": 1.54, "RPBE": 1.6, "ωB97M-V": 1.88}, "agreement": "The slab's 4 methods with dispersion span 0.34 eV, or 20% of r²SCAN+rVV10's value.", "zero_point_term_to_add_eV": {"r²SCAN+rVV10": -0.12}}, {"quantity": "reverse barrier", "definition": "The energy of the saddle less that of the path's end.", "eV": {"r²SCAN+rVV10": 0.28, "CCSD(T) on a cluster": 0.44, "HSE06-D3(BJ)": 0.38, "rev-vdW-DF2": 0.37, "RPBE": 0.41, "ωB97M-V": 0.45}, "agreement": "The slab's 4 methods with dispersion span 0.17 eV, or 61% of r²SCAN+rVV10's value.", "zero_point_term_to_add_eV": {"r²SCAN+rVV10": -0.05}}, {"quantity": "reaction energy", "definition": "The energy of the products apart less that of the surface before the step. It's negative where the step releases energy. The surface after was relaxed from this path's end, and may not be in its lowest form.", "eV": {"r²SCAN+rVV10": 1.54, "CCSD(T) on a cluster": 1.59, "HSE06-D3(BJ)": 1.55, "rev-vdW-DF2": 1.2, "RPBE": 1.12, "ωB97M-V": 1.61}, "agreement": "The slab's 4 methods with dispersion agree on the sign, and span 0.41 eV, or 27% of r²SCAN+rVV10's value. RPBE, without dispersion, has the same sign as r²SCAN+rVV10.", "zero_point_term_to_add_eV": {"r²SCAN+rVV10": -0.17}}, {"quantity": "reaction energy to the lowest product found", "definition": "The same equation's energy, to the lowest product of a separate search over sites and conformers, which a learned potential proposed and DFT relaxed. No path to that product was calculated. This case's series take this value. Its route or site, before it relaxed: the group's H leaves with one of its own H atoms. In it Ge84 is bonded to H87, H80 and Ge8.", "eV": {"r²SCAN+rVV10": 1.23, "HSE06-D3(BJ)": 1.26, "rev-vdW-DF2": 0.85, "RPBE": 0.8, "ωB97M-V": 1.45}, "agreement": "The slab's 4 methods with dispersion agree on the sign, and span 0.60 eV, or 49% of r²SCAN+rVV10's value. RPBE, without dispersion, has the same sign as r²SCAN+rVV10."}, {"quantity": "reaction energy before anything leaves", "definition": "The energy of the path's end less that of the surface before the step.", "eV": {"r²SCAN+rVV10": 1.45, "CCSD(T) on a cluster": 1.47, "HSE06-D3(BJ)": 1.39, "rev-vdW-DF2": 1.17, "RPBE": 1.19, "ωB97M-V": 1.43}, "agreement": "The slab's 4 methods with dispersion agree on the sign, and span 0.28 eV, or 19% of r²SCAN+rVV10's value. RPBE, without dispersion, has the same sign as r²SCAN+rVV10.", "zero_point_term_to_add_eV": {"r²SCAN+rVV10": -0.07}}, {"quantity": "desorption energy of what leaves", "definition": "The energy of the products apart less that of the path's end. It includes the surface's relaxation afterwards, and no barrier to it was searched for.", "eV": {"r²SCAN+rVV10": 0.1, "CCSD(T) on a cluster": 0.12, "HSE06-D3(BJ)": 0.16, "rev-vdW-DF2": 0.03, "RPBE": -0.07, "ωB97M-V": 0.18}, "agreement": "The slab's 4 methods with dispersion agree on the sign, and span 0.15 eV. RPBE, without dispersion, has the opposite sign to r²SCAN+rVV10.", "zero_point_term_to_add_eV": {"r²SCAN+rVV10": -0.1}}], "rate_constants": {"about": "log₁₀ of rates in s⁻¹ over one saddle at one site, by harmonic transition-state theory. Each takes its method's energies, and r²SCAN+rVV10's quantum vibrations of the atoms that the zero-point terms cover, with those under 50 cm⁻¹ raised to that. The spread is that of the methods with dispersion. It isn't the whole error, since tunnelling, other paths, anharmonic motion and the other atoms' entropy are left out. None is given where a barrier is too low for the theory, or from a molecule that the method binds by under 3kT. They haven't been checked against measurements, and aren't rates of growth or etching.", "tables": [{"of": "From the surface before the step over the saddle.", "rates": [{"celsius": 300, "log10_per_second": {"r²SCAN+rVV10": -1.1, "CCSD(T) on a cluster": -2.8, "HSE06-D3(BJ)": -1.5, "rev-vdW-DF2": 0.5, "RPBE": 0.0, "ωB97M-V": -2.4}, "spread_in_decades": 3.3}, {"celsius": 400, "log10_per_second": {"r²SCAN+rVV10": 1.0, "CCSD(T) on a cluster": -0.4, "HSE06-D3(BJ)": 0.7, "rev-vdW-DF2": 2.4, "RPBE": 2.0, "ωB97M-V": -0.1}, "spread_in_decades": 2.8}, {"celsius": 500, "log10_per_second": {"r²SCAN+rVV10": 2.6, "CCSD(T) on a cluster": 1.4, "HSE06-D3(BJ)": 2.4, "rev-vdW-DF2": 3.9, "RPBE": 3.5, "ωB97M-V": 1.7}, "spread_in_decades": 2.5}]}]}, "notes": ["Ge84–H87 parted between intermediate 1 and the path's end, along a rough scan that rose by 0.06 eV at most and stayed below the highest saddle.", "Where two minima follow each other on the path, the saddle between them wasn't located. They can differ in conformation or in bonding."], "states": {"about": "All of these are r²SCAN+rVV10's, unless a key names another method. An atom's number is its place in the cell, and a bonded neighbour is any atom within about 1.3 times the sum of the covalent radii, which at a saddle can be a mere contact. Energies count from the surface before the step, with any arriving gas far away. An imaginary wavenumber is from DFT's curvature along a direction that the optimiser's model gave, so its size is a lower limit. Stiff vibrations are the harmonic ones above 1300 cm⁻¹, of the atoms around the reacting bonds alone. Bader's charges are left out where their basins were doubtful, and on a slab with covalent bonds between like atoms, where their signs can mislead. Löwdin's are on another scale, and are too positive by the electrons that their orbitals miss, as their mean shows. A slab's gap and edges are those of the whole thin slab at its k-points, surface states and underside included, so they aren't the material's own. Those points omit Γ, so they can overstate even the slab's gap, and serve only to compare states. Where a molecule has no bound empty level, its LUMO is a state of its box. The dipole is the whole cell's, and is positive where its positive end is on top.", "in_order": [{"state": "the surface before the step", "is": "a minimum", "energy_eV": 0.0, "lengths_Å": {"H87–H85": 2.48, "Ge84–H87": 1.53, "Ge84–H85": 1.52}, "stiff_vibrations_per_cm": [2110, 2124, 2153], "bonded_neighbours_Å": {"Ge84": "H85 1.52, H86 1.53, H87 1.53, Ge8 2.43", "H85": "Ge84 1.52", "H87": "Ge84 1.53"}, "loewdin_charges_e": {"Ge84": 0.27, "H85": -0.04, "H87": -0.03, "mean of all atoms": 0.03}, "gap_eV": {"r²SCAN+rVV10": 2.11, "HSE06-D3(BJ)": 2.47}, "band_edges_from_the_vacuum_eV": {"r²SCAN+rVV10": {"highest_filled": -4.97, "lowest_empty": -2.86}, "HSE06-D3(BJ)": {"highest_filled": -5.14, "lowest_empty": -2.67}}, "dipole_e_Å": 0.0}, {"state": "the path's start", "is": "a minimum", "energy_eV": 1.49, "lengths_Å": {"H87–H85": 2.08, "Ge84–H87": 1.58, "Ge84–H85": 1.83}, "other_bonds_since_the_reactants": "Ge8–H85 formed"}, {"state": "the saddle", "is": "a saddle", "energy_eV": 1.73, "lengths_Å": {"H87–H85": 1.19, "Ge84–H87": 1.65, "Ge84–H85": 1.75}, "angles_deg": {"Ge84–H87–H85": 74, "Ge84–H85–H87": 65}, "imaginary_wavenumber_per_cm": 943, "stiff_vibrations_per_cm": [1492, 1747, 1901], "bonded_neighbours_Å": {"Ge84": "H86 1.58, H87 1.65, H85 1.75, Ge8 2.63", "H85": "Ge84 1.75, Ge8 1.91", "H87": "Ge84 1.65"}, "loewdin_charges_e": {"Ge84": 0.05, "H85": 0.11, "H87": 0.0, "mean of all atoms": 0.03}, "gap_eV": {"r²SCAN+rVV10": 2.09, "HSE06-D3(BJ)": 2.45}, "dipole_e_Å": -0.05, "other_bonds_since_the_reactants": "Ge8–H85 formed"}, {"state": "intermediate 1", "is": "a minimum", "energy_eV": 1.44, "lengths_Å": {"H87–H85": 0.79, "Ge84–H87": 1.91, "Ge84–H85": 2.02}}, {"state": "the path's end", "is": "a minimum", "energy_eV": 1.45, "lengths_Å": {"H87–H85": 0.77, "Ge84–H87": 2.05, "Ge84–H85": 2.17}, "stiff_vibrations_per_cm": [1928, 3892], "bonded_neighbours_Å": {"Ge84": "H86 1.58, Ge8 2.46", "H85": "H87 0.77", "H87": "H85 0.77"}, "loewdin_charges_e": {"Ge84": 0.11, "H85": 0.11, "H87": 0.09, "mean of all atoms": 0.03}, "gap_eV": {"r²SCAN+rVV10": 1.88, "HSE06-D3(BJ)": 2.29}, "dipole_e_Å": 0.1}, {"state": "the surface after the step", "is": "a minimum", "stiff_vibrations_per_cm": [1912], "bonded_neighbours_Å": {"Ge84": "H86 1.58, Ge8 2.39, Ge4 2.93"}, "loewdin_charges_e": {"Ge84": 0.1, "mean of all atoms": 0.03}, "gap_eV": {"r²SCAN+rVV10": 1.53, "HSE06-D3(BJ)": 1.92}, "band_edges_from_the_vacuum_eV": {"r²SCAN+rVV10": {"highest_filled": -5.06, "lowest_empty": -3.53}, "HSE06-D3(BJ)": {"highest_filled": -5.2, "lowest_empty": -3.28}}, "dipole_e_Å": -0.07, "other_bonds_since_the_reactants": "Ge4–Ge84 formed"}, {"state": "the leaving gas", "is": "a molecule of H₂", "lengths_Å": {"H87–H85": 0.74}, "stiff_vibrations_per_cm": [4432], "bonded_neighbours_Å": {"H85": "H87 0.74", "H87": "H85 0.74"}, "loewdin_charges_e": {"H85": 0.04, "H87": 0.04, "mean of all atoms": 0.04}, "homo_lumo_gap_eV": {"r²SCAN+rVV10": 10.91, "HSE06-D3(BJ)": 11.49}}]}, "structures": {"about": "Positions in Å of the reacting groups and the atoms that hold them, with the vacuum along +z. The slab is periodic in its plane, so two bonded atoms may be printed a cell apart. The minima and saddles are r²SCAN+rVV10's.", "the path's start": "Ge8 4.00 5.58 15.18; Ge84 3.97 6.07 17.86; H85 3.96 6.87 16.22; H86 2.64 6.90 17.93; H87 4.92 7.32 18.01", "the saddle": "Ge8 4.00 5.63 15.24; Ge84 3.92 6.35 17.76; H85 4.03 7.24 16.26; H86 2.38 6.67 17.62; H87 4.24 7.88 17.24", "the path's end": "Ge8 4.03 5.68 15.29; Ge84 3.50 6.03 17.67; H85 4.63 7.88 17.69; H86 2.45 7.16 17.40; H87 4.81 7.47 18.31"}, "notes_on_the_results": {"doubts": ["As relaxed, the path's start differs from the surface as it was built and described: it has gained 1 Ge–H bond.", "The path's start lies 1.49 eV above the surface before the step. No path up to it was converged, so a higher saddle may lie there.", "Another proposed path, which might be lower, came to nothing in DFT. The path has a hump, at which no saddle was found."]}, "run_times": ["relaxations with the learned potential PET-MAD and D3(BJ) (87 atoms): 23 s on 8 vCPUs (AMD EPYC).", "search for the step's paths with the learned potential PET-MAD and D3(BJ) (87 atoms): 1,014 s on 16 vCPUs (AMD EPYC).", "r²SCAN+rVV10 relaxation in our DFT code, with the learned potential PET-MAD choosing the steps, 6 runs (85 to 87 atoms): 52 to 141 s each on 16 vCPUs (AMD EPYC).", "r²SCAN+rVV10 single point in our DFT code, with a search for lower electronic states, 12 runs (85 to 87 atoms): 89 to 831 s each on 16 vCPUs (AMD EPYC).", "r²SCAN+rVV10 search for saddles and their ends in our DFT code, with the learned potential PET-MAD choosing the steps (87 atoms): 2,911 s on 16 vCPUs (AMD EPYC).", "search for the lowest product with the learned potential PET-MAD and D3(BJ) (87 atoms): 124 s on 16 vCPUs (AMD EPYC).", "r²SCAN+rVV10 relaxation of a molecule in our DFT code, with the learned potential PET-MAD choosing the steps (2 atoms): 20 s on 8 vCPUs (AMD EPYC).", "r²SCAN+rVV10 single point of a molecule in our DFT code, with a search for lower electronic states (2 atoms): 19 s on 8 vCPUs (AMD EPYC).", "rev-vdW-DF2 single point in our DFT code, with a search for lower electronic states, 2 runs (85 to 87 atoms): 65 to 87 s each on 16 vCPUs (AMD EPYC).", "RPBE single point in our DFT code, with a search for lower electronic states, 2 runs (85 to 87 atoms): 67 to 89 s each on 16 vCPUs (AMD EPYC).", "HSE06-D3(BJ) single point in our DFT code, with a search for lower electronic states (85 atoms): 23 s on one H100.", "ωB97M-V single point in our DFT code, with a search for lower electronic states (85 atoms): 64 s on one H100.", "rev-vdW-DF2 single point of a molecule in our DFT code, with a search for lower electronic states (2 atoms): 15 s on 8 vCPUs (AMD EPYC).", "RPBE single point of a molecule in our DFT code, with a search for lower electronic states (2 atoms): 8 s on 8 vCPUs (AMD EPYC).", "HSE06-D3(BJ) single point of a molecule in our DFT code, with a search for lower electronic states (2 atoms): 15 s on 8 vCPUs (AMD EPYC).", "ωB97M-V single point of a molecule in our DFT code, with a search for lower electronic states (2 atoms): 38 s on 8 vCPUs (AMD EPYC).", "HSE06-D3(BJ) single point in our DFT code, with a search for lower electronic states (87 atoms): 24 s on one H200.", "ωB97M-V single point in our DFT code, with a search for lower electronic states (87 atoms): 49 s on one H200.", "rev-vdW-DF2 single points on 3 structures in our DFT code, with a search for lower electronic states (87 atoms): 278 s on 16 vCPUs (AMD EPYC).", "RPBE single points on 3 structures in our DFT code, with a search for lower electronic states (87 atoms): 237 s on 16 vCPUs (AMD EPYC).", "HSE06-D3(BJ) single points on 3 structures in our DFT code, with a search for lower electronic states (87 atoms): 58 s on one H200.", "ωB97M-V single points on 3 structures in our DFT code, with a search for lower electronic states (87 atoms): 160 s on one H200.", "r²SCAN+rVV10 force constants by finite differences in our DFT code, 4 runs (85 to 87 atoms): 273 to 557 s each on 16 vCPUs (AMD EPYC).", "r²SCAN+rVV10 force constants by finite differences in our DFT code (2 atoms): 36 s on 8 vCPUs (AMD EPYC).", "single points of a molecule or a capped cluster in HSE06-D3(BJ), ωB97M-V, r²SCAN+rVV10, in a triple-zeta basis, in our DFT code, 5 runs (2 to 23 atoms): 6 to 54 s each on 8 vCPUs (AMD EPYC).", "CCSD(T) of a molecule or a capped cluster in a triple-zeta basis, with MP2 in a quadruple-zeta one, in our DFT code, 4 runs (21 to 23 atoms): 141 to 229 s each on 32 vCPUs (AMD EPYC).", "CCSD(T) of a molecule or a capped cluster in a triple-zeta basis, with MP2 in a quadruple-zeta one, in our DFT code (2 atoms): 5 s on 8 vCPUs (AMD EPYC)."]}